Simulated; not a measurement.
{"formula": "Fe4Pt5Au", "space_group": "P4/mmm", "property": "magnetic moments under pressure", "method": {"name": "r²SCAN, from cells of slightly less and more volume with the shape and atoms relaxed, at 0 K", "program": "dft", "known_error": "In our tests of r²SCAN on three strongly magnetic metals, the net moment's fall with pressure was within 12% of the measured one in two of them, but three times too small in YFe₂, and in 29 crystals whose d ln m/d ln V was 1 or more, another meta-GGA found no magnetic order in half, and typically differed by a factor of two in the rest."}, "notes": ["The values leave out spin–orbit coupling.", "The remaining notes are on the crystal's structure and ground state.", "r²SCAN puts the magnetic metals Cr, Fe and Co too low in energy beside many of their compounds, so one that has been made can seem unstable, most of all where that element is among its competing phases.", "r²SCAN can give a metal moments that are too large, or that the real one lacks, and can choose the wrong order."], "caution": "The crystal's structure or ground state is in some doubt; see the notes after the results.", "structure": {"cell": {"a": 2.754, "c": 19.035}, "sites": [["Fe", "2g", 0, 0, 0.097], ["Fe", "2g", 0, 0, 0.2915], ["Pt", "1c", 0.5, 0.5, 0], ["Pt", "2h", 0.5, 0.5, 0.194], ["Pt", "2h", 0.5, 0.5, 0.3849], ["Au", "1b", 0, 0, 0.5]], "relaxed_in": "r²SCAN", "starting_structure": "a calculated one from the Alexandria database"}, "values": {"log_moment_slope_with_log_volume": 0.41, "hydrostatic_bulk_modulus_GPa": 210}, "ground_state": {"method": "r²SCAN", "program": "dft", "energy_above_hull_meV_per_atom": 19, "magnetic_order": "ferromagnetic", "kind_of_order_is_decided_in_this_method": false}, "notes_on_the_results": {"notes": ["With 2% less and more volume (steps of 0.02 in ln V), and the shape and atoms relaxed, in the same magnetic order, the pressure changes by +4.41 and −3.98 GPa, which is a bulk modulus of 210 GPa. Each 1% of volume changes a by 0.33% and c by 0.35%.", "The integral of the spin density's size, which is 1.59 μB per atom, changes by −0.84% when squeezed and by +0.80% when stretched, so d ln m/d ln V is 0.41. The net moment changes by −0.111 and +0.106 μB per formula unit.", "The remaining notes are on the crystal's structure and ground state.", "The magnetic order is undecided, since the lowest states are too close to rank with confidence."]}, "run_times": {"this_property": ["r²SCAN relaxation in a fixed cell, 7 runs (10 atoms, 676 k-points, spin-polarised): from 13 s to 30 s (both of those: 3 steps) on 16 vCPUs, summing to 2.9 min."]}}